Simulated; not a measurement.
{"formula": "NaBi5Ta4O18", "space_group": "Cm", "property": "orbital make-up of the electronic states", "method": {"name": "r²SCAN, with Löwdin's projections of the states", "program": "our DFT code", "known_error": "In our tests on 61 crystals, our DFT code and VASP agreed within 0.05 eV on a centre and 1 point on a share nine times in ten, but another choice of orbitals often changes a share by 10 to 60% of itself, and typically moves a centre by 0.1 eV, or by 0.3 for an early metal's d and 0.7 for a metal's p."}, "notes": ["Our DFT code projects the states on free atoms' orbitals, made orthogonal by Löwdin's method, and our own script averages over energy, so counts and shares are approximate.", "A shell's centre is the mean energy of the middle 80% of its filled states, over all its element's atoms, and its marks are the means around their 10% and 90% points. Its count includes its share of the bonds, so a formally empty shell has one too.", "What a shell has below the lowest energy that is counted, as in the 2s bands of N, O and F, is left out, so its count can be short.", "Energies are from the valence-band top, and states are counted down to −12 eV, or −17 for Bi 6s. A shell may have gaps between its marks, so its centre is a mean and needn't be a level. Weight in a distant band can pull a mark far out, and the centre too.", "The shares of the highest filled and the lowest empty state are means over any states that are degenerate with them. Those within 0.3 eV can differ, since a flatter band nearby can outweigh that state.", "The rest of the states lies in shells that aren't named, such as most elements' outer s, or in no orbital, as between the atoms. Most metals' empty p shells aren't projected on, so their neighbours' counts and shares take in part of that weight.", "These states are calculated without spin–orbit coupling, which would split Bi 6p and Ta 5d.", "The remaining notes are on the crystal's structure and ground state.", "With spin–orbit coupling a gap in r²SCAN is usually too narrow, so it needn't be nearer the real one than the gap without."], "structure": {"cell": {"a": 5.461, "b": 25.17, "c": 5.511, "beta": 90.11}, "sites": [["Na", "2a", -0.0071, 0, -0.0033], ["Bi", "2a", 0.4833, 0, 0.5235], ["Bi", "4b", 0.0378, 0.3012, 0.5479], ["Bi", "4b", 0.4828, 0.2999, 0.0456], ["Ta", "4b", 0.001, 0.4164, 0.9734], ["Ta", "4b", 0.499, 0.4172, 0.467], ["O", "2a", 0.0787, 0, 0.4396], ["O", "2a", 0.4344, 0, 0.9247], ["O", "4b", 0.0752, 0.344, 0.9467], ["O", "4b", 0.2139, 0.088, 0.1652], ["O", "4b", 0.2223, 0.4341, 0.2345], ["O", "4b", 0.2414, 0.2507, 0.2645], ["O", "4b", 0.2717, 0.2501, 0.7671], ["O", "4b", 0.285, 0.4356, 0.7316], ["O", "4b", 0.3046, 0.0845, 0.6557], ["O", "4b", 0.4345, 0.3439, 0.4617]], "relaxed_in": "r²SCAN", "starting_structure": "a calculated one from the Materials Project"}, "values": {"filled_shells": {"Bi 6s": {"electrons_per_atom": 1.8, "centre_eV": -7.85, "lower_mark_eV": -9.7, "upper_mark_eV": -0.7}, "Bi 6p": {"electrons_per_atom": 1.3, "centre_eV": -3.34, "lower_mark_eV": -5.0, "upper_mark_eV": -1.0}, "Ta 5d": {"electrons_per_atom": 2.3, "centre_eV": -3.8, "lower_mark_eV": -5.4, "upper_mark_eV": -1.8}, "O 2p": {"electrons_per_atom": 5.0, "centre_eV": -2.4, "lower_mark_eV": -4.9, "upper_mark_eV": -0.6}}, "shares_within_0.3_eV_of_the_valence_band_top_percent": {"O 2p": 79, "Bi 6s": 13, "Bi 6p": 5, "Ta 5d": 1, "the rest": 2}, "shares_within_0.3_eV_of_the_conduction_band_bottom_percent": {"Ta 5d": 80, "O 2p": 9, "Bi 6p": 8, "the rest": 3}, "shares_of_the_highest_filled_state_percent": {"O 2p": 76, "Bi 6s": 18, "Bi 6p": 4, "the rest": 2}, "shares_of_the_lowest_empty_state_percent": {"Ta 5d": 74, "Bi 6p": 14, "O 2p": 6, "the rest": 5}}, "ground_state": {"method": "r²SCAN", "program": "our DFT code", "energy_above_hull_meV_per_atom": 0, "magnetic_order": "none"}, "notes_on_the_results": {"notes": ["The remaining notes are on the crystal's structure and ground state.", "Without spin–orbit coupling, a wide gap in r²SCAN of an oxide of Bi is typically within about 10% of the measured edge of absorption."]}, "run_times": {"this_property": ["Our DFT code, r²SCAN single point with density of states (28 atoms, 5×5×5 k-mesh, 1,210-point k-mesh for the density of states): 8.2 min on 16 vCPUs (Intel Xeon)."]}}